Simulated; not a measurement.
{"formula": "Al2CS", "space_group": "I-42d", "property": "point defect", "of": {"defect": "Mg on Al's site"}, "method": {"name": "DD-RSH-CAM supercell at one k-point, with the atoms held where r²SCAN left them after a search in PBEsol, and corrected for its size, with a higher spin's energy counted from its closed shell's by a second code", "program": "VASP 6.6.1, with our DFT code for the band gap and the permittivities, our DFT code for the energy of a higher spin against its closed shell, and pydefect 0.10.1 for the correction", "known_error": "Four deep acceptors' levels were 0.4 to 1.2 eV deeper than measured. None of those checks against measurement had a state whose energy was counted from its closed shell's by a second code, as one is here."}, "notes": ["Charges from +1 to −1 were calculated, in a supercell of 64 atoms whose images lie 10.0 Å apart. There, at one mean-value k-point, away from Γ, VASP relaxed eight defect structures with PBEsol, and then, with r²SCAN, the best at each charge that the defect held. A relaxation stops, often at its first step in the second functional, once it is predicted to gain under 4 meV more in the first or 8 meV in the second, and that gain is counted. One that runs out of steps may have up to 50 meV left. The size correction (after Kumagai and Oba) uses a static permittivity of 8.9 to 10.4 by axis.", "VASP then ran DD-RSH-CAM on four of the defect's structures and on the perfect cell, with the atoms held. Those are the states that were stable in r²SCAN or might become so, and the hybrid hasn't tested any other charge. The valence-band top is the perfect cell's highest level, moved by r²SCAN's step from its k-point to the true top, and the gap of 2.9 eV is DD-RSH-CAM's by our DFT code. DD-RSH-CAM's share of exact exchange falls from 100% at short range to 17% at long range, which is the inverse of the crystal's electronic permittivity, and is half way between at 0.4 Å.", "The remaining notes are on the crystal's structure and ground state.", "The gap in r²SCAN is typically 20 to 30% too narrow, by our tests."], "values": {"host_band_gap_eV": 2.91, "stable_charges": [1, 0, -1], "transition_levels": [{"charges": "+1/0", "above_valence_band_eV": 0.59, "below_conduction_band_eV": 2.32}, {"charges": "0/-1", "above_valence_band_eV": 1.22, "below_conduction_band_eV": 1.69}]}, "structure": {"cell": {"a": 5.015, "c": 9.68}, "sites": [["Al", "8d", 0.1762, 0.25, 0.125], ["C", "4a", 0, 0, 0], ["S", "4b", 0, 0, 0.5]], "relaxed_in": "r²SCAN", "starting_structure": "a calculated one from the Open Quantum Materials Database"}, "ground_state": {"method": "r²SCAN", "program": "our DFT code", "energy_above_hull_meV_per_atom": 0, "magnetic_order": "none"}, "notes_on_the_results": {"notes": ["As the Fermi level rises through the gap, the defect's charge goes from +1 to 0, then −1. (+1/0) lies 0.59 eV above the valence-band top and 2.32 eV below the conduction-band bottom. (0/−1) lies 1.22 eV above the valence-band top and 1.69 eV below the conduction-band bottom.", "At a charge of −1, it has 2 C at 2.10 Å and 2 S at 2.48 Å, where Al had 2 C at 1.95 Å and 2 S at 2.38 Å. At a charge of 0, with one unpaired electron and 56% of the atoms' spin on one C, it has 2 C at 2.10 to 2.21 Å and 2 S at 2.44 Å, where Al had 2 C at 1.95 Å and 2 S at 2.38 Å. At a charge of +1, with two unpaired electrons and 55% of the atoms' spin on two C, it has 2 C at 2.19 Å and 2 S at 2.44 Å, where Al had 2 C at 1.95 Å and 2 S at 2.38 Å.", "Where a closed shell's last filled and first empty orbitals lay close in energy and were at least partly localised, our DFT code relaxed it in r²SCAN both without spin and as a triplet. For the charge of +1, where they lay 0.14 eV apart, the triplet was then relaxed in VASP too, and there it lies 0.77 eV lower than the closed shell once the spread carriers have moved with the band edges (0.31 eV lower before), and so takes its place. Our DFT code then ran DD-RSH-CAM on both spins, each held at its own structure in r²SCAN. The higher spin's energy is VASP's for the closed shell plus our DFT code's difference, and its atoms' spins are our DFT code's, by Hirshfeld's partition. In DD-RSH-CAM the triplet at +1 is 0.64 eV lower than the closed shell, and takes its place. No state with opposed spins and no net moment was sought.", "Each charge's spin was chosen at a k-point that splits degenerate levels, and in PBEsol unless another came close there or a triplet was run as above, so a higher one may be the true one. Only the nearest neighbours are listed, so longer bonds may be left out."]}, "run_times": {"this_property": ["Our DFT code, r²SCAN DFPT permittivity and Born charges with their ground state (8 atoms, 128 k-points, further k-points of its own for the field's response): 10 s on 4 vCPUs (Intel Xeon 6975P-C).", "Our DFT code, RPA@r²SCAN dielectric matrix at one q-point with its ground state (8 atoms, 9 k-points, 1,092 empty bands, 150 eV screening cutoff): 9 s on 16 vCPUs (AMD EPYC).", "Our DFT code, DD-RSH-CAM single point (8 atoms, 75 k-points): 6 s on 16 vCPUs (AMD EPYC).", "Our DFT code, DD-RSH-CAM's screened stand-in single point with band energies (8 atoms, 75 k-points, bands at 2 k-points): 21 s on 16 vCPUs (Intel Xeon).", "Our DFT code, r²SCAN single point (8 atoms, 75 k-points): 3 s on 4 vCPUs (AMD EPYC 9R45).", "Our DFT code, HSE06 single point with band energies (8 atoms, 75 k-points, bands at 2 k-points): 16 s on 16 vCPUs (Intel Xeon).", "Our DFT code, r²SCAN single point with band energies (8 atoms, 147 k-points, bands at 4 k-points): 3 s on 4 vCPUs (AMD EPYC 9R45).", "Our DFT code, r²SCAN DFPT Γ-point phonons, permittivity and Born charges with their ground state (8 atoms, 128 k-points, further k-points of its own for the field's response): 12 s on 16 vCPUs (Intel Xeon).", "pydefect, finite-size charge corrections, 18 runs: 2 to 4 s each on 4 vCPUs, summing to 52 s.", "Our DFT code, r²SCAN relaxation of a supercell's atoms, to compare its spins, 2 runs (64 atoms, 1 k-point): 15 s (1 step) and 67 s (spin-polarised, 3 steps) on 4 vCPUs (Intel Xeon).", "Our DFT code, DD-RSH-CAM single point of a supercell, to compare its spins, 2 runs (64 atoms, 1 k-point): 2.8 min and 4.5 min (spin-polarised) on 4 vCPUs (Intel Xeon).", "Its runs, timed or not, include those on the perfect crystal, and the semilocal search for the defect's structures."]}}